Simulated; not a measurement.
{"material": "LuPdIn", "space_group": "P-62m (189)", "method": "Plane-wave PAW DFT in our DFT code, on a perfect, fully ordered crystal, which may really be disordered, or stable only at another pressure or temperature. The main method, r²SCAN, relaxed it at 0 K within its space group, and searched its primitive cell for a lower electronic or magnetic state. Its Fermi surface is in r²SCAN, PBEsol, LAK (the meta-GGA of Lebeda, Aschebrock and Kümmel), HSE06 and r²SCAN with spin–orbit coupling, all from that structure and any moments, with no further search. Spin–orbit coupling is left out unless it's named. The interpolated bands were cut into sheets at a row of energies, for a thermal mean at 295 K, and Chambers's formula was summed over the electrons' semiclassical orbits on them, without magnetic breakdown. Except in any section on phonons, the scattering isn't calculated. Every state is assumed to have either the same mean free path λ or the same relaxation time, whose size then cancels from the weak-field Hall coefficient. In r²SCAN, PBEsol, LAK, HSE06 and r²SCAN with spin–orbit coupling the sheets are the program's coarser ones, since the run with the usual ones failed. The Hall tensors for assumed scattering in r²SCAN, PBEsol, LAK, HSE06 and r²SCAN with spin–orbit coupling, at 295 K, and any bands' parts of them, come instead from further runs, in which our own code summed the weak-field limit of Chambers's formula over the sheets' triangles, with no orbits. Those sheets were cut at the usual accuracy.", "definitions": "The Hall tensor R is that of E = (R B) × J, and is negative for electrons. Its mean is a third of its trace. The Hall density is 1/|eR|, from that mean, and counts the carriers only for a single round pocket. ρλ is the resistivity times an equal path, and its mean is that of the mean conductivity. The Hall mobility is the size of the mean R over the mean resistivity, so in an anisotropic metal it mixes directions. It's left out where the anisotropy is extreme, or puts it above the mobility for every choice of axes. The ballistic conductance is per area of the named plane. x lies along a, y in the plane of a and b, and z at right angles to both.", "tests": "Our tests, as shares of a Hall tensor's largest component (or of 0.5e-10 m³/C, if that is more), for assumed scattering: in the main method, finer meshes and sheets moved about 4,000 metals' tensors at 0 K by a median 0.3%, about one in 100 by over 10%, and the worst by 56%. Our own sum over the triangles stands in for the orbits where the usual sheets failed, where ρλ differs over tenfold between directions, or where the tensors at 0 and 295 K lie very far apart. In PBEsol, VASP with BoltzTraP2 repeated 131 cells of up to 8 atoms within a median 2.5% for equal paths and 5% for equal times, though a tenth were over about 20% off, and the worst 73%. The finer settings moved the mean transverse magnetoresistance at 100 T nm by a median 0.3% of itself and up to 20%, where it's over 0.001%. HSE06's k-mesh is twice as coarse as the others', and neither it nor the phonons' meshes were tested.", "lab_check": "Our Hall coefficients missed their lab check, which was fixed beforehand for equal paths. In 15 nonmagnetic compounds at room temperature, two of them silicides and none an aluminide, the main method's differed from the measured ones by a median 59%, with one sign wrong, and 5 of 14 elements' signs were wrong too. For equal times the compounds' differed by 57%, with no sign wrong. With the phonons' own scattering they differed by 39%, with no sign wrong, in the 14 that gave a value. Most of the measurements are of films or were read off figures, and three doubtful ones were left out. Other studies of three of our worst misses, which we looked for only afterwards, differ from those used by up to tenfold and lie nearer to ours, so these figures may overstate our errors up to twofold.", "series": ["Crystals in P-62m with 3 In, 3 Lu and 1+2 X in the primitive cell: Hall coefficients", "Crystals in P-62m with 3 Lu, 1+2 Pd and 3 X in the primitive cell: Hall coefficients"], "doubts": ["Some of these results are doubtful; see the notes after them."], "with_the_phonons'_scattering": "Its phonons weren't calculated, so its stability is unchecked too.", "Hall_coefficient_at_295_K_for_assumed_scattering_1e-10_m3_C": {"r²SCAN": {"equal_mean_free_paths": {"field along a": 0.839, "field along c": -3.85, "mean": -0.725}, "equal_relaxation_times": {"field along a": 1.48, "field along c": 5.81, "mean": 2.92}}, "PBEsol": {"equal_mean_free_paths": {"field along a": 1.54, "field along c": -4.49, "mean": -0.466}, "equal_relaxation_times": {"field along a": 1.92, "field along c": 5.38, "mean": 3.07}}, "LAK": {"equal_mean_free_paths": {"field along a": 0.559, "field along c": -2.86, "mean": -0.579}, "equal_relaxation_times": {"field along a": 1.18, "field along c": 5.77, "mean": 2.71}}, "HSE06": {"equal_mean_free_paths": {"field along a": 0.337, "field along c": -2.31, "mean": -0.544}, "equal_relaxation_times": {"field along a": 1.29, "field along c": 5.55, "mean": 2.71}}, "r²SCAN with spin–orbit coupling": {"equal_mean_free_paths": {"field along a": 0.519, "field along c": -4.09, "mean": -1.02}, "equal_relaxation_times": {"field along a": 1.49, "field along c": 6.82, "mean": 3.26}}}, "its_mean_for_equal_paths": {"sign": "All 5 methods with a value have it negative, though they share that assumption.", "range_across_methods_1e-10_m3_C": 0.554, "as_percent_of_their_mean_size": 83.0, "equal_times_give_the_opposite_sign_in": ["r²SCAN", "PBEsol", "LAK", "HSE06", "r²SCAN with spin–orbit coupling"]}, "by_band_in_r²SCAN_for_equal_paths": {"about": "The bands near the Fermi level, upwards in energy, but for those with next to no part. Two that a screw axis sticks together on a face of the zone count as one.", "bands": [{"percent_of_the_conductivity": 0.0, "part_of_the_mean_Hall_coefficient_1e-10_m3_C": 0.022}, {"percent_of_the_conductivity": 13.1, "part_of_the_mean_Hall_coefficient_1e-10_m3_C": 2.3}, {"percent_of_the_conductivity": 31.2, "part_of_the_mean_Hall_coefficient_1e-10_m3_C": -3.29}, {"percent_of_the_conductivity": 32.7, "part_of_the_mean_Hall_coefficient_1e-10_m3_C": 1.54}, {"percent_of_the_conductivity": 16.4, "part_of_the_mean_Hall_coefficient_1e-10_m3_C": -0.139}, {"percent_of_the_conductivity": 6.5, "part_of_the_mean_Hall_coefficient_1e-10_m3_C": -1.15}]}, "magnetoresistance": {"about": "The rise of the resistivity in a field, in % and to no finer than 0.001, for equal paths. It depends only on the field times the path. A mean is over fields and currents along x, y and z. These values have no lab check.", "transverse_mean": {"r²SCAN": {"100 T nm": 2.4, "1000 T nm": 52.0}, "PBEsol": {"100 T nm": 2.5, "1000 T nm": 51.0}, "LAK": {"100 T nm": 2.3, "1000 T nm": 51.0}, "HSE06": {"100 T nm": 2.4, "1000 T nm": 52.0}, "r²SCAN with spin–orbit coupling": {"100 T nm": 2.2, "1000 T nm": 51.0}}, "longitudinal_mean": {"r²SCAN": {"100 T nm": 0.96, "1000 T nm": 15.0}, "PBEsol": {"100 T nm": 1.0, "1000 T nm": 16.0}, "LAK": {"100 T nm": 0.89, "1000 T nm": 14.0}, "HSE06": {"100 T nm": 0.9, "1000 T nm": 13.0}, "r²SCAN with spin–orbit coupling": {"100 T nm": 0.83, "1000 T nm": 14.0}}, "in_r²SCAN_at_100_T_nm": {"field along x": {"current along x": 1.3, "current along y": 3.0, "current along z": 1.2}, "field along y": {"current along x": 3.0, "current along y": 1.3, "current along z": 1.2}, "field along z": {"current along x": 2.9, "current along y": 2.9, "current along z": 0.24}}}, "Fermi_surface": {"r²SCAN": {"rho_lambda_1e-16_ohm_m2": {"along a": 22.7, "along c": 9.12, "mean": 15.2}, "mean_speed_1e5_m_s": 5.25, "ballistic_conductance_1e15_S_m2": {"(0001)": 0.634, "(10-10)": 0.35, "(11-20)": 0.358, "(10-11)": 0.619}}, "PBEsol": {"rho_lambda_1e-16_ohm_m2": {"along a": 22.0, "along c": 9.23, "mean": 15.1}, "mean_speed_1e5_m_s": 4.83, "ballistic_conductance_1e15_S_m2": {"(0001)": 0.627, "(10-10)": 0.358, "(11-20)": 0.366, "(10-11)": 0.617}}, "LAK": {"rho_lambda_1e-16_ohm_m2": {"along a": 23.5, "along c": 9.21, "mean": 15.5}, "mean_speed_1e5_m_s": 5.5, "ballistic_conductance_1e15_S_m2": {"(0001)": 0.627, "(10-10)": 0.338, "(11-20)": 0.347, "(10-11)": 0.609}}, "HSE06": {"rho_lambda_1e-16_ohm_m2": {"along a": 23.8, "along c": 9.29, "mean": 15.7}, "mean_speed_1e5_m_s": 6.13, "ballistic_conductance_1e15_S_m2": {"(0001)": 0.619, "(10-10)": 0.334, "(11-20)": 0.343, "(10-11)": 0.603}}, "r²SCAN with spin–orbit coupling": {"rho_lambda_1e-16_ohm_m2": {"along a": 23.7, "along c": 9.34, "mean": 15.7}, "mean_speed_1e5_m_s": 5.22, "ballistic_conductance_1e15_S_m2": {"(0001)": 0.617, "(10-10)": 0.335, "(11-20)": 0.342, "(10-11)": 0.602}}}, "at_0_K": {"Hall_coefficient_1e-10_m3_C": {"r²SCAN": {"equal_mean_free_paths": {"field along a": 1.06, "field along c": -10.4, "mean": -2.76}, "equal_relaxation_times": {"field along a": 1.39, "field along c": 2.79, "mean": 1.85}}}, "largest_change_of_a_component_with_finer_meshes_and_sheets_in_r²SCAN": {"equal_mean_free_paths": {"1e-10_m3_C": 0.053, "percent_of_the_largest_component": 0.5}, "equal_relaxation_times": {"1e-10_m3_C": 0.02, "percent_of_the_largest_component": 0.7}}}, "copper_calculated_likewise": {"Hall_coefficient_at_295_K_1e-10_m3_C": {"with_the_phonons'_scattering": {"r²SCAN": -0.399, "PBEsol": -0.389, "RPBE": -0.477}, "equal_mean_free_paths": {"r²SCAN": -0.357, "PBEsol": -0.358, "LAK": -0.35, "HSE06": -0.375}, "equal_relaxation_times": {"r²SCAN": -0.452, "PBEsol": -0.453, "LAK": -0.444, "HSE06": -0.472}}, "transverse_magnetoresistance_at_100_T_nm_percent": {"r²SCAN": 0.027, "PBEsol": 0.027, "LAK": 0.027, "HSE06": 0.028}}, "structure_in_r²SCAN": {"conventional_cell": {"lengths_A": [7.66, 7.66, 3.6787], "angles_deg": [90.0, 90.0, 120.0]}, "primitive_vectors_A": [[7.66, 0.0, 0.0], [-3.83, 6.6337, 0.0], [0.0, 0.0, 3.6787]], "fractional_sites": [["Lu", 0.4046, 0.0, 0.0], ["Lu", 0.0, 0.4046, 0.0], ["Lu", 0.5954, 0.5954, 0.0], ["Pd", 0.0, 0.0, 0.0], ["Pd", 0.3333, 0.6667, 0.5], ["Pd", 0.6667, 0.3333, 0.5], ["In", 0.7355, 0.0, 0.5], ["In", 0.0, 0.7355, 0.5], ["In", 0.2645, 0.2645, 0.5]]}, "notes_on_the_results": {"doubts": ["In HSE06 the program warned of a possible lower state, with a gap or unpaired spins, though true metals can get that warning too. None was searched for.", "The mean Hall coefficient's sign depends on the scattering: r²SCAN's for equal paths is the opposite of that for equal times, and so may be wrong.", "In r²SCAN its bands' parts of the mean Hall coefficient for equal paths nearly cancel, so unequal scattering could change even its sign.", "In r²SCAN its ρλ differs 2.5-fold between directions, so a polycrystal's Hall coefficient can lie far from this mean."]}, "run_times": ["r²SCAN relaxation of the crystal, with a search for lower electronic states, in our DFT code (9 atoms): 222 s on 32 vCPUs (AMD EPYC 9755).", "r²SCAN Fermi sheets at 295 K, with their orbits in a magnetic field, in our DFT code, in which at least one calculation stopped for want of memory: 187 s on 16 vCPUs (AMD EPYC).", "r²SCAN Fermi sheets at 295 K, with their orbits in a magnetic field, in our DFT code (9 atoms): 75 s on 16 vCPUs (Intel Xeon).", "r²SCAN Fermi sheets at 0 K, with their orbits in a magnetic field, in our DFT code, 2 runs (9 atoms): 21 to 110 s each on 16 vCPUs (AMD EPYC, Intel Xeon).", "PBEsol Fermi sheets at 295 K, with their orbits in a magnetic field, in our DFT code, in which at least one calculation stopped for want of memory: 185 s on 16 vCPUs (Intel Xeon).", "PBEsol Fermi sheets at 295 K, with their orbits in a magnetic field, in our DFT code (9 atoms): 44 s on 16 vCPUs (Intel Xeon).", "LAK Fermi sheets at 295 K, with their orbits in a magnetic field, in our DFT code, in which at least one calculation stopped for want of memory: 110 s on 16 vCPUs (Intel Xeon).", "LAK Fermi sheets at 295 K, with their orbits in a magnetic field, in our DFT code (9 atoms): 30 s on 16 vCPUs (AMD EPYC).", "HSE06 Fermi sheets at 295 K, with their orbits in a magnetic field, in our DFT code, in which at least one calculation stopped for want of memory: 222 s on 16 vCPUs (Intel Xeon).", "HSE06 Fermi sheets at 295 K, with their orbits in a magnetic field, in our DFT code (9 atoms): 51 s on 16 vCPUs (AMD EPYC).", "r²SCAN with spin–orbit coupling Fermi sheets at 295 K, with their orbits in a magnetic field, in our DFT code, in which at least one calculation stopped for want of memory: 234 s on 16 vCPUs (AMD EPYC).", "r²SCAN with spin–orbit coupling Fermi sheets at 295 K, with their orbits in a magnetic field, in our DFT code (9 atoms): 172 s on 16 vCPUs (Intel Xeon).", "r²SCAN Fermi sheets at 295 K, for the sum over their triangles, in our DFT code (9 atoms): 382 s on 16 vCPUs (AMD EPYC).", "PBEsol Fermi sheets at 295 K, for the sum over their triangles, in our DFT code (9 atoms): 524 s on 16 vCPUs (Intel Xeon).", "LAK Fermi sheets at 295 K, for the sum over their triangles, in our DFT code (9 atoms): 219 s on 16 vCPUs (AMD EPYC).", "HSE06 Fermi sheets at 295 K, for the sum over their triangles, in our DFT code (9 atoms): 1,027 s on 16 vCPUs (AMD EPYC).", "r²SCAN with spin–orbit coupling Fermi sheets at 295 K, for the sum over their triangles, in our DFT code (9 atoms): 986 s on 16 vCPUs (AMD EPYC)."]}